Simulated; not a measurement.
{"formula": "Ba2CaCo2O6", "space_group": "R-3m", "property": "effective masses", "method": {"name": "r²SCAN+U without spin–orbit coupling or phonons, as the bare bands' conductivity masses, averaged over each edge's carriers at 300 K", "program": "The DFT code and BoltzTraP2 26.3.1"}, "notes": ["A carrier's mass is the harmonic mean over directions.", "The distance to the next band is the least at one k-point, among the states within 0.1 eV of the edge.", "The masses are averaged over magnetic domains.", "The moments are held in their order, which a real crystal may have lost at 300 K. Another order, even of nearly the same energy, can halve or double a heavy mass.", "Values are capped at 50 mₑ. A heavier mass is only rough, and the interpolation's noise can make it far too light.", "These masses can depend strongly on the U, and with the same U two codes differed by a quarter in one of our tests. Real carriers in such a crystal may hop as small polarons, which are left out.", "The remaining notes are on the crystal's structure and ground state.", "In our tests on oxides, the gap in r²SCAN with a U missed measured ones by 0.5 eV on average, and was about as often too wide as too narrow.", "r²SCAN+U can choose the wrong magnetic order, or give one to a crystal that really has none."], "caution": "Some of these results are doubtful; see the notes after them.", "values": {"electron_mass_mₑ": "over 50", "electron_masses_by_direction_mₑ": {"in the ab plane": "over 50", "along c": "over 50"}, "electron_density_of_states_mass_mₑ": 41, "effective_density_of_conduction_states_at_300_K_per_cm3": 6.5e+21, "distance_to_the_next_conduction_band_of_its_spin_eV": 0.0, "hole_mass_mₑ": 2.2, "hole_masses_by_direction_mₑ": {"in the ab plane": 1.5, "along c": "over 50"}, "hole_density_of_states_mass_mₑ": 5.5, "effective_density_of_valence_states_at_300_K_per_cm3": 3.2e+20, "distance_to_the_next_valence_band_of_its_spin_eV": 0.0}, "structure": {"cell": {"a": 5.995, "c": 17.656}, "sites": [["Ba", "6c", 0, 0, 0.2106], ["Ca", "3a", 0, 0, 0], ["Co", "6c", 0, 0, 0.4187], ["O", "18h", 0.1639, 0.8361, 0.089]], "relaxed_in": "r²SCAN+U (U = 2.3 eV on Co)", "starting_structure": "a calculated one from the Alexandria database"}, "ground_state": {"method": "r²SCAN+U", "program": "dft", "energy_above_hull_meV_per_atom": 82, "magnetic_order": "antiferromagnetic"}, "notes_on_the_results": {"notes": ["Electrons: 94 mₑ in the ab plane and 110 along c, with a harmonic mean of 98. Their density-of-states mass, with all bands and valleys, is 40.8 mₑ. At the edge's own wavevector, the next band of its spin lies 0.02 eV higher. Among the states within 0.1 eV of the edge, that vertical distance falls to zero.", "Holes: 1.50 mₑ in the ab plane and 170 along c, with a harmonic mean of 2.24. Their density-of-states mass, with all bands and valleys, is 5.50 mₑ. At the edge's own wavevector, the next band of its spin lies 0.09 eV lower. Among the states within 0.1 eV of the edge, that vertical distance falls to zero.", "The magnetic cell is twice as large as the crystal's primitive cell. That folds the bands, so the next band can be the same one, brought from another wavevector."], "on_the_method": {"known_error": "We have no test on magnets or on bands as narrow as its electrons', whose masses depend strongly on the functional and the U, and whose real carriers often hop as small polarons."}}, "run_times": {"this_property": ["r²SCAN+U single point with band energies, 6 runs (22 atoms, 128 k-points, spin-polarised): from 27 s (bands at 1 k-point) to 2.0 min (bands at 320 k-points) on 16 vCPUs, summing to 6.9 min.", "BoltzTraP2, band interpolation and Boltzmann transport (22 atoms, 24 bands, 553 irreducible k-points): 9 s on 4 vCPUs (AMD EPYC).", "Together these used 1.9 vCPU-hours."]}}